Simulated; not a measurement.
{"formula": "ZrV", "space_group": "P4/nmm", "property": "magnetic ordering temperature, exchange couplings and magnons", "method": {"name": "r²SCAN linear response, with a classical Monte Carlo", "program": "The DFT code and UppASD 6.0.2"}, "notes": ["The spins are turned slightly, with all the electrons free to relax, and the energy is mapped on E = −Σ J e·e over pairs of unit vectors, so a positive J favours parallel spins.", "The Curie–Weiss temperature is much rougher than an ordering temperature, and can have the wrong sign where couplings compete.", "A coupling's neighbours are the number of such pairs that an atom of its first site has, on average.", "The remaining notes are on the crystal's structure and ground state.", "r²SCAN can give a metal moments that are too large, or that the real one lacks, and can choose the wrong order.", "r²SCAN's large moments on V made several metals' volumes over 5% too large in our tests."], "caution": "Some of these results are doubtful; see the notes after them.", "structure": {"origin_choice": 2, "cell": {"a": 3.341, "c": 6.873}, "sites": [["Zr", "2c", 0.25, 0.25, 0.1541], ["V", "2c", 0.25, 0.25, 0.5894]], "relaxed_in": "r²SCAN", "starting_structure": "a calculated one from the Open Quantum Materials Database"}, "values": {"neel_temperature_K": 468, "mean_field_temperature_K": 975, "curie_weiss_temperature_K": -1500, "model_keeps_the_order": true, "magnon_bandwidth_meV": 229, "fastest_magnon_speed_km_per_s": 48, "mean_spins_with_what_they_induce_μB": {"V": 2.71}, "chief_couplings": [{"pair": "V–V", "distance_Å": 2.66, "neighbours": 4, "spins": "opposed", "J_meV": -79.0}, {"pair": "V–V", "distance_Å": 3.34, "neighbours": 4, "spins": "parallel", "J_meV": -21.5}, {"pair": "V–V", "distance_Å": 4.72, "neighbours": 4, "spins": "parallel", "J_meV": 7.9}, {"pair": "V–V", "distance_Å": 5.42, "neighbours": 8, "spins": "opposed", "J_meV": 2.3}, {"pair": "V–V", "distance_Å": 6.12, "neighbours": 4, "spins": "opposed", "J_meV": -8.0}, {"pair": "V–V", "distance_Å": 7.64, "neighbours": 8, "spins": "parallel", "J_meV": -2.4}, {"pair": "V–V", "distance_Å": 8.44, "neighbours": 4, "spins": "opposed", "J_meV": 5.0}]}, "ground_state": {"method": "r²SCAN", "program": "dft", "energy_above_hull_meV_per_atom": null, "magnetic_order": "antiferromagnetic"}, "notes_on_the_results": {"notes": ["The state that began with all its spins parallel has lost its moments, and lies 73 meV per spin above this order in r²SCAN, which is far less than parallel spins do in the model. So its spins don't follow the model, and none of these values can be relied on.", "In this calculation it is a metal. The moment on Zr (0.15 μB) counts as induced, and not as a spin. Induced moments are by Hirshfeld's partitioning.", "All of one atom's couplings add up to: V +252 meV. In such a sum each counts as positive where it favours this order. The model fades them out between 12 and 24 Å, and each sum is of the faded ones, though the chief couplings are given whole. In the model, parallel spins lie 320 meV per spin above this order, with the structure held.", "In the model this order is stable against every small turn, so no spiral, canting or other order lies lower.", "In one direction its order has next to no stiffness, since its layers or chains are hardly coupled or since couplings cancel, and a lone layer or chain of such spins never quite orders. So the Monte Carlo's figure is only an estimate: the temperature at which the order spreads across the finite sample that was simulated, or across one of its layers. Whether and where the real crystal orders would depend on its anisotropy and on quantum fluctuations, which are left out. Couplings that oppose this order cancel 44% of those that favour it. The Monte Carlo's figure is sensitive to errors in that share.", "The magnons are from linear spin-wave theory without anisotropy. The long waves' speed in the slowest direction couldn't be settled. The higher magnons would be broadened by the electrons' spin flips.", "The response is on a k-mesh of 1,152 points, with a smearing of 0.1 eV.", "A metal's distant couplings converge slowly. In our test on 142 metals of up to 16 atoms, by the force theorem, a k-mesh 1.5 times as fine, with the couplings faded out by 36 Å, changed the mean-field temperature by a median 1%. It changed those stiffnesses and magnon speeds that we would give as values by a median 3%, and one in ten by over 14%, and it reversed the order's stability against small turns in 9 of the metals.", "The remaining notes are on the crystal's structure and ground state.", "The energy above the hull isn't given, since it didn't pass our checks."]}, "run_times": {"this_property": ["r²SCAN single point (4 atoms, 192 k-points, spin-polarised, light settings): 9 s on 4 vCPUs (Intel Xeon).", "r²SCAN single point with exchange couplings (4 atoms, 1,152 k-points, spin-polarised): 9.9 min on 8 vCPUs (Intel Xeon).", "UppASD, classical Heisenberg Monte Carlo temperature scan with the model's ground state and spin waves (2 spins and 1,526 couplings per cell, supercells of some thousands of spins): 5.3 min on 4 vCPUs (AMD EPYC).", "Together these used 1.7 vCPU-hours."]}}